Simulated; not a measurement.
{"formula": "NaFe(SO4)F·2H2O", "space_group": "P2_1/m", "property": "refractive index and optical absorption", "method": {"name": "r²SCAN+U by independent particles, moved to HSE06's gap, without excitons, local fields, phonons or spin–orbit coupling", "program": "dft", "known_error": "We have no test on magnets, and in our tests on 54 other crystals with direct gaps over 1.2 eV, it missed the refractive index measured below the gap by 3% on average."}, "notes": ["In a magnet one shift for all transitions is crude, and those within an ion's own shell, which colour many such crystals, are missing.", "The onsets share the error of HSE06's gap. In our tests on 44 magnetic insulators of 3d metals, HSE06 missed the measured gap, mostly an edge of absorption, by 0.7 eV on average, and was usually too wide.", "The remaining notes are on the crystal's structure and ground state.", "In our tests on oxides, the gap in r²SCAN with a U missed measured ones by 0.5 eV on average, and was about as often too wide as too narrow.", "r²SCAN+U can choose the wrong magnetic order, or give one to a crystal that really has none."], "values": {"refractive_index_at_long_wavelengths": 1.56, "electronic_permittivity": 2.42, "refractive_index_at_589_nm": 1.57, "refractive_index_at_589_nm_by_polarisation": {"at 36° from a": 1.56, "along b": 1.57, "at 12° from c": 1.57}, "birefringence_at_long_wavelengths": 0.015, "birefringence_at_589_nm": 0.016, "abbe_number": 70, "onset_of_direct_absorption_at_1_per_μm_eV": 6.15, "onset_above_band_gap_eV": 1.85, "onset_of_direct_absorption_at_10_per_μm_eV": 6.94, "direct_absorption_at_589_nm_per_μm": 0, "efficiency_of_an_ideal_solar_cell_0.5_μm_thick_by_direct_absorption_percent": 0.0}, "structure": {"cell": {"a": 5.739, "b": 7.355, "c": 7.246, "beta": 113.65}, "sites": [["Na", "2e", 0.3718, 0.25, 0.7986], ["Fe", "2a", 0, 0, 0], ["H", "4f", 0.3037, 0.5913, 0.3807], ["H", "4f", 0.4311, 0.0685, 0.3113], ["S", "2e", 0.8442, 0.25, 0.3039], ["O", "2e", 0.1061, 0.25, 0.4527], ["O", "2e", 0.6621, 0.25, 0.4071], ["O", "4f", 0.2143, 0.5859, 0.8274], ["O", "4f", 0.3399, 0.5469, 0.2681], ["F", "2e", 0.1197, 0.25, 0.9704]], "relaxed_in": "r²SCAN+U (U = 2.5 eV on Fe)", "starting_structure": "a calculated one from the Materials Project"}, "ground_state": {"method": "r²SCAN+U", "program": "dft", "energy_above_hull_meV_per_atom": 0, "magnetic_order": "antiferromagnetic"}, "notes_on_the_results": {"notes": ["Every transition is moved up by 0.70 eV, which makes the least direct gap 4.30 eV, as in HSE06. That is also its band gap.", "The transition across r²SCAN+U's least direct gap, at Γ, is forbidden or nearly so: its Kane energy 2|p|²/m is under 0.01 eV. No transition at that point up to 3.0 eV higher has a mean Kane energy of 1 eV.", "Direct absorption that is under 1 per μm, but can still matter in a thick piece, begins at the least direct gap of 4.30 eV.", "Some polarisation reaches 1 per μm at 6.13 eV, and at 6.54 eV all of them do, a spread of 0.41 eV. The first polarisation lies along b and the last at 53° from c, 90° apart. In between, the strongest absorption falls back to 1.3 per μm, at 6.40 eV.", "Up to 11 eV, the mean ε₂, smoothed, has a peak of 0.30 at 7.0 eV."]}, "run_times": {"this_property": ["HSE06 single point with band energies (28 atoms, 24 k-points, bands at 6 k-points, spin-polarised): 70 s on 16 vCPUs (AMD EPYC).", "r²SCAN+U single point with independent-particle optics, 2 runs (28 atoms, 144 k-points, spin-polarised): 2.0 min (1 k-point for the optics, 53 empty bands) and 21 min (79 empty bands) on 16 vCPUs (AMD EPYC).", "Together these used 6.6 vCPU-hours."]}}